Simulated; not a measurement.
{"step": "Ti(CH3CH(CH3)O)3* → Ti(CH3CH(CH3)O)2* + CH3CH(CH3)O*", "face": "Ti₅Si₃(0001)", "about": "Part of a network of reactions for the thermal atomic layer deposition of Ti5Si3 on itself. The slab was cut from the crystal at rev-vdW-DF2's lattice (a = 7.444, c = 5.105 Å), and is 7.7 Å thick, with its lowest 53% of atoms held and Si and Ti outermost. In rev-vdW-DF2 it had the lowest surface energy of 13 endings of 3 low-index faces that aren't polar, each in its smallest cell, at chemical potentials midway between those of the film's equilibria with its two neighbouring solids. It's a magnet in rev-vdW-DF2, with up to 0.3 μB on an atom, and the learned potentials that proposed its structures take no spin. In rev-vdW-DF2's tests of this slab with Cl, CO and an adatom, a finer k-mesh than the energies' moved an energy of adsorption by up to 0.005 eV (0.2%), and more held layers by 0.08 eV (3.8%), where the percentages are of those energies' mean size. The moments lie in the slab's held underside, and the calculated crystal has none. They vary by a few μB a cell with the method and the k-mesh, at little cost in energy. r²SCAN+rVV10 would make the clean slab a stronger magnet, and 10 meV an atom lower than without spin, but that state isn't used.", "method": "Plane-wave PAW DFT in our DFT code. rev-vdW-DF2 made the structures and vibrations, from starts that learned potentials proposed, and r²SCAN+rVV10, optB88-vdW and RPBE are single points on those structures. optB88-vdW is close kin to rev-vdW-DF2, so their agreement shows little, and RPBE has no dispersion, so it binds large fragments too weakly. A star marks what is adsorbed. Each fragment is alone in its cell on a clean face, where a film that grows is crowded and rough. Energies are electronic, with no zero-point energy unless they say so. The slab is Ti54Si36, with its lowest 48 atoms held, in a cell of 1.44 nm² by 25 Å, with a dipole correction. Its k-mesh is 2×2 shifted for structures and 2×2 shifted for energies, which are extrapolated from a Gaussian smearing of 0.2 eV. Each energy had a search for lower electronic states. rev-vdW-DF2's also tested for a magnet, and the other methods have spin only where it found one. Wavenumbers are with the slab held still, so by the reduced mass the stretch of a bond to one of its atoms is too low, by up to about half where that atom is much the lighter. Reactants and products are each at their lowest found, and apart, from runs that aren't among those timed here. Atoms count as bonded within 1.22 times the sum of their covalent radii plus 0.1 Å, and hollows of different stacking aren't told apart.", "search": "The learned potential PET-MAD began 18 scans and 40 guesses with the bonds half made, and refined the lowest, which it also tried at 24 other places. Another learned potential climbed from 32 copies of the lowest tops. DFT tried 3 of the lowest paths, and a lower one may exist. Moves between sites and conformers are taken to be faster than the step. One calculator jumped between all these structures, which is the likely cause of any warning on its trajectory's energy.", "known_errors": ["Against 15 barriers of small molecules on Ru, Rh, Ir and NiAl, derived from measurements (three are those of functionals that match molecular beams, one of them RPBE), the mean absolute error was 0.41 eV (46% of the mean size) in rev-vdW-DF2, 0.50 (55%) in r²SCAN+rVV10, 0.35 (39%) in optB88-vdW and 0.16 (18%) in RPBE. On average rev-vdW-DF2 put the 7 from the gas 0.56 eV (77%) too low, the 5 splittings on the surface 0.29 eV (31%) too low and the 3 recombinations 0.28 eV (22%) too high. In rev-vdW-DF2, 29 differences between them of over 0.2 eV (0.87 on average) were 58% off, and 86% had the right sign. So rev-vdW-DF2 missed our pass mark (0.2 eV and 25%, with differences under 50% off and 85% right in sign). RPBE met it. Trends between faces are barely tested. No measured case had a halogen, a precursor or a large ligand, or was on Mo or a silicide.", "In all 26 whole reactions that were checked against tabulated enthalpies (of metal halides, carbonyls and RuO₄), all four methods put the way from the gaseous precursor to the film too far uphill, by a mean 1.6 to 1.9 eV a molecule (47% to 57% of the mean size). Their spread doesn't show this error, and how it's shared among the steps is unknown.", "A random 162 steps were searched again on PET-MAD alone, about three times as hard and from another seed. In rev-vdW-DF2 its top was over 0.1 eV lower (about 14% of a typical barrier) in 24, and that much higher in 11. Only 10 of the lower ones were converged saddles that lead to the products, and those were at most 0.5 eV lower.", "As a test of the program alone, VASP made r²SCAN+rVV10 single points on the same structures for 1099 steps of smaller fragments without spin. Its barriers differed from our DFT code's by a mean 0.004 eV (0.6% of their mean size), and by at most 0.03."], "outcome": "The top is a saddle that was converged on DFT's forces, with a negative curvature along its mode. DFT relaxations from its two sides gave the structures before and after it. Those could stop at 0.05 eV/Å, so either may be a shelf and no true minimum.", "top_above_the_reactants_eV": {"rev-vdW-DF2": 0.58, "r²SCAN+rVV10": 0.66, "optB88-vdW": 0.62, "RPBE": 0.53, "range": "0.13 eV, 22% of their mean size (0.08 eV without RPBE)"}, "reaction_energy_eV": {"rev-vdW-DF2": -0.69, "r²SCAN+rVV10": -0.7, "optB88-vdW": -0.58, "RPBE": -0.55, "range": "0.15 eV, 24% of their mean size (0.12 eV without RPBE)", "signs": "agree"}, "rates": {"about": "By transition-state theory, at kT/h over the highest in free energy of the top and the two sides, with no tunnelling, diffusion or count of equivalent paths. Where two fragments meet, a constant is per site, and is to be multiplied by both coverages. The adsorbate's atoms vibrate harmonically on a rigid slab, with imaginary modes and those under 50 cm⁻¹ raised to that, which understates the entropy of what is loosely bound.", "°C": [200, 300, 400], "forward": {"rev-vdW-DF2_zero_point_change_to_the_top_eV": -0.05, "rev-vdW-DF2_prefactor_over_the_top_at_300_°C_per_s": "1.1e+13", "log10_rate_constant_per_s": {"rev-vdW-DF2": [7.4, 8.4, 9.1], "r²SCAN+rVV10": [6.6, 7.7, 8.5], "optB88-vdW": [6.9, 8.0, 8.8], "RPBE": [7.9, 8.9, 9.5], "range": [1.3, 1.2, 1.0], "range_without_RPBE": [0.8, 0.7, 0.6]}}, "backward": {"rev-vdW-DF2_zero_point_change_to_the_top_eV": -0.03, "rev-vdW-DF2_prefactor_over_the_top_at_300_°C_per_s": "3.5e+12", "log10_rate_constant_per_s": {"rev-vdW-DF2": [-0.7, 1.6, 3.2], "r²SCAN+rVV10": [-1.6, 0.8, 2.6], "optB88-vdW": [0.0, 2.2, 3.8], "RPBE": [1.3, 3.3, 4.7], "range": [2.9, 2.5, 2.1], "range_without_RPBE": [1.6, 1.4, 1.2]}}}, "in_rev-vdW-DF2": {"apart": {"Ti(CH3CH(CH3)O)3*": "Ti to 3 Si and 4 Ti; O to 1 Ti (×3)", "Ti(CH3CH(CH3)O)2*": "Ti to 3 Si and 3 Ti; O to 1 Ti (×2)", "CH3CH(CH3)O*": "O to 3 Ti"}, "along_the_path": {"before": {"eV_against_the_top_on_the_structures_mesh": -0.57, "parting_Ti1–O34_Å": 1.99, "bonded": "Ti to 3 Si and 4 Ti; O to 1 Ti (×3)"}, "top": {"eV_against_the_top_on_the_structures_mesh": 0.0, "parting_Ti1–O34_Å": 3.73, "bonded": "Ti to 3 Si and 4 Ti; O to 1 Ti (×3)"}, "after": {"eV_against_the_top_on_the_structures_mesh": -1.08, "parting_Ti1–O34_Å": 4.57, "bonded": "Ti to 3 Si and 3 Ti; O to 1 Ti (×2); O to 3 Ti"}}, "at_the_top": {"bonds_to_the_slab_Å": {"Ti1–Si(s)": [2.57, 2.86, 2.87], "Ti1–Ti(s)": [2.59, 2.92, 2.96, 3.38], "O12–Ti(s)": [2.05], "O23–Ti(s)": [2.06], "O34–Ti(s)": [1.82]}, "own_bonds_Å": {"C2–C6": 1.52, "C6–C8": 1.52, "Ti1–O12": 1.99, "C6–O12": 1.45, "C13–C17": 1.52, "C17–C19": 1.52, "Ti1–O23": 1.99, "C17–O23": 1.45, "C24–C28": 1.53, "C28–C30": 1.53, "C28–O34": 1.41}, "bader_charge_e": -0.65, "bader_charges_e": {"Ti1": 1.34, "C2": -0.02, "C6": 0.47, "C8": 0.03, "O12": -1.15, "C13": 0.03, "C17": 0.46, "C19": 0.01, "O23": -1.16, "C24": 0.01, "C28": 0.55, "C30": -0.0, "O34": -1.15}, "work_function_eV": {"clean": 4.54, "with_it": 3.24}, "d_band_centre_of_the_bonded_atoms_when_clean_eV": 1.02, "moment_of_the_cell_μB": {"clean": 1.9, "with_it": 1.56}, "largest_move_of_a_slab_atom_Å": 0.29, "wavenumbers_cm-1": "26i 40 52 56 57 64 77 83 96 105 117 135 136 143 150 202 208 225 233 245 262 267 275 289 292 328 330 386 387 406 437 466 501 510 514 518 807 810 827 882 894 898 901 901 902 915 918 983 1082 1086 1092 1101 1119 1121 1139 1147 1150 1293 1298 1298 1301 1308 1319 1324 1337 1338 1342 1357 1360 1406 1423 1425 1426 1428 1429 1435 1438 1442 1448 1451 1452 2802 2818 2828 2837 2870 2897 2926 2933 2938 2961 2969 2975 2994 3000 3001 3006 3009 3012 3013 3017 3023", "structure_Å": "Ti1 0.00 0.00 1.33; C2 -1.55 -1.22 3.69; H3 -0.72 -0.67 4.16; H4 -2.06 -1.80 4.48; H5 -1.15 -1.95 2.96; C6 -2.53 -0.26 3.02; H7 -3.33 -0.85 2.53; C8 -3.14 0.75 3.97; H9 -3.73 0.24 4.74; H10 -3.81 1.43 3.41; H11 -2.36 1.36 4.45; O12 -1.83 0.45 1.97; C13 3.16 1.28 3.81; H14 4.01 1.08 3.15; H15 3.47 2.01 4.58; H16 2.87 0.34 4.31; C17 1.99 1.82 3.01; H18 2.30 2.76 2.50; C19 0.75 2.11 3.85; H20 -0.09 2.44 3.21; H21 0.97 2.91 4.57; H22 0.44 1.22 4.41; O23 1.68 0.87 1.96; C24 1.96 -5.36 3.06; H25 2.43 -5.65 4.02; H26 2.63 -5.74 2.26; H27 0.98 -5.85 2.98; C28 1.82 -3.84 2.95; H29 1.22 -3.47 3.80; C30 3.17 -3.13 2.94; H31 3.05 -2.05 2.75; H32 3.84 -3.58 2.17; H33 3.70 -3.26 3.90; O34 1.11 -3.54 1.77; Ti(s) 0.00 -0.25 -1.25; Ti(s) 2.14 1.52 0.05; Ti(s) 0.56 -3.10 0.09; Ti(s) -2.59 0.68 0.07; Si(s) 2.14 -1.12 -0.20; Si(s) -1.75 -1.76 -0.12; Si(s) -0.35 2.06 -0.17"}}, "doubts": ["Some of these results are doubtful; see the notes after them."], "notes_on_the_results": {"doubts": ["Ti(CH3CH(CH3)O)3* has no spin in r²SCAN+rVV10, which would make the slab a stronger magnet. Its energy includes rev-vdW-DF2's change with spin less the clean slab's, of 0.00 eV.", "Ti(CH3CH(CH3)O)3* had the program's warning on its electronic state: unconfirmed state.", "Ti(CH3CH(CH3)O)2* has no spin in r²SCAN+rVV10, which would make the slab a stronger magnet. Its energy includes rev-vdW-DF2's change with spin less the clean slab's, of -0.02 eV.", "Ti(CH3CH(CH3)O)2* had the program's warning on its electronic state: unconfirmed state.", "CH3CH(CH3)O* has no spin in r²SCAN+rVV10, which would make the slab a stronger magnet. Its energy includes rev-vdW-DF2's change with spin less the clean slab's, of -0.03 eV.", "CH3CH(CH3)O* had the program's warning on its electronic state: unconfirmed state.", "The top has no spin in r²SCAN+rVV10, which would make the slab a stronger magnet. Its energy includes rev-vdW-DF2's change with spin less the clean slab's, of -0.02 eV.", "The top had the program's warning on its electronic state: changed order, unconfirmed state."]}, "run_times": ["a search for a fragment's poses with the learned potential PET-MAD (124 atoms): 1,177 s on 16 vCPUs (AMD EPYC).", "a search for a step's saddles with the learned potential PET-MAD (124 atoms): 1,906 s on 16 vCPUs (Intel Xeon).", "rev-vdW-DF2 search for a saddle and its ends in our DFT code, with the learned potential PET-MAD choosing the steps, 2 runs (124 atoms): 2,501 to 7,496 s each on 16 vCPUs (AMD EPYC, Intel Xeon).", "rev-vdW-DF2 relaxation of a slab in our DFT code (90 atoms): 550 s on 16 vCPUs (Intel Xeon).", "rev-vdW-DF2 single point on a slab in our DFT code, with a search for lower electronic states, 5 runs (90 to 124 atoms): 33 to 2,723 s each on 16 vCPUs (AMD EPYC, Intel Xeon).", "r²SCAN+rVV10 single point on a slab in our DFT code, with a search for lower electronic states, 2 runs (90 to 124 atoms): 271 to 279 s each on 16 vCPUs (Intel Xeon).", "optB88-vdW single point on a slab in our DFT code, with a search for lower electronic states, 2 runs (90 to 124 atoms): 782 to 1,746 s each on 16 vCPUs (AMD EPYC, Intel Xeon).", "RPBE single point on a slab in our DFT code, with a search for lower electronic states, 2 runs (90 to 124 atoms): 1,013 to 1,398 s each on 16 vCPUs (AMD EPYC, Intel Xeon).", "searches for saddles and their ends with a learned potential, and not DFT (124 atoms): 35 s on one shared H100.", "rev-vdW-DF2 force constants of an adsorbate by finite differences in our DFT code, 6 runs (124 atoms): 1,680 to 2,129 s each on 16 vCPUs (AMD EPYC)."]}